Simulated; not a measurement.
{"formula": "K5Ti2F12", "space_group": "P1", "property": "orbital make-up of the electronic states", "method": {"name": "r²SCAN+U (U = 1.4 eV on Ti), with Löwdin's projections of the states", "program": "our DFT code", "known_error": "In our tests on eleven compounds of Cr to Ni, VASP's U, which acts on other orbitals than our DFT code's, gave the d states 1 to 9 points more of the valence edge, in one made the lowest empty state another band's, and moved the d states' centre up by up to 0.4 eV and the anion's p down by up to 0.6 in the five where those were compared, while another choice of orbitals often changes a share by 10 to 60% of itself."}, "notes": ["Our DFT code projects the states on free atoms' orbitals, made orthogonal by Löwdin's method, and our own script averages over energy, so counts and shares are approximate.", "A shell's centre is the mean energy of the middle 80% of its filled states, over all its element's atoms, and its marks are the means around their 10% and 90% points. Its count includes its share of the bonds, so a formally empty shell has one too.", "What a shell has below the lowest energy that is counted, as in the 2s bands of N, O and F, is left out, so its count can be short.", "Energies are from the valence-band top, and states are counted down to −12 eV, or −17 for K 3p. A shell may have gaps between its marks, so its centre is a mean and needn't be a level. Weight in a distant band can pull a mark far out, and the centre too.", "The U lowers the filled states of the shell that it acts on and raises the empty ones, so these figures depend on its size.", "The shares of the highest filled and the lowest empty state are means over any states that are degenerate with them. Those within 0.3 eV can differ, since a flatter band nearby can outweigh that state.", "The rest of the states lies in shells that aren't named, such as most elements' outer s, or in no orbital, as between the atoms. Most metals' empty p shells aren't projected on, so their neighbours' counts and shares take in part of that weight.", "The remaining notes are on the crystal's structure and ground state.", "In our tests on five chlorides and bromides, the gap in r²SCAN with a U was up to 1.5 eV too narrow. We have tested no fluoride, whose gap may be several eV too narrow.", "r²SCAN+U can choose the wrong magnetic order, or give one to a crystal that really has none.", "A U can give moments to a compound with one d electron that really has none, as it does the metal SrVO₃, and VO₂, whose ions really pair."], "caution": "The crystal's structure or ground state is in some doubt; see the notes after the results.", "values": {"filled_shells": {"K 3p": {"electrons_per_atom": 6.0, "centre_eV": -14.21, "lower_mark_eV": -14.4, "upper_mark_eV": -13.9}, "Ti 3d": {"electrons_per_atom": 1.8, "centre_eV": -5.83, "lower_mark_eV": -8.0, "upper_mark_eV": 0.0}, "F 2p": {"electrons_per_atom": 5.6, "centre_eV": -6.0, "lower_mark_eV": -7.5, "upper_mark_eV": -4.9}}, "shares_within_0.3_eV_of_the_valence_band_top_percent": {"Ti 3d": 83, "F 2p": 15, "the rest": 2}, "shares_within_0.3_eV_of_the_conduction_band_bottom_percent": {"Ti 3d": 82, "F 2p": 15, "the rest": 3}, "shares_of_the_highest_filled_state_percent": {"Ti 3d": 83, "F 2p": 15, "the rest": 2}, "shares_of_the_lowest_empty_state_percent": {"Ti 3d": 82, "F 2p": 14, "the rest": 3}, "other_spins_edge_below_the_valence_band_top_eV": 4.6, "other_spins_edge_above_the_conduction_band_bottom_eV": 0.01, "top_and_bottom_have_opposite_spins": false}, "structure": {"cell": {"a": 5.948, "b": 6.892, "c": 8.619, "alpha": 93.61, "beta": 89.11, "gamma": 106.21}, "sites": [["K", "1a", 0, 0, 0], ["K", "1a", 0.0916, 0.2014, 0.4505], ["K", "1a", 0.2488, 0.5769, 0.1615], ["K", "1a", 0.5457, 0.1891, 0.7278], ["K", "1a", 0.7165, 0.7059, 0.439], ["Ti", "1a", 0.1819, 0.6513, 0.6935], ["Ti", "1a", 0.5529, 0.1123, 0.2286], ["F", "1a", 0.1078, 0.6732, 0.9032], ["F", "1a", 0.1088, 0.8989, 0.667], ["F", "1a", 0.2163, 0.9482, 0.2542], ["F", "1a", 0.237, 0.6184, 0.4797], ["F", "1a", 0.2425, 0.4014, 0.7234], ["F", "1a", 0.4662, 0.1543, 0.0191], ["F", "1a", 0.4765, 0.3648, 0.3032], ["F", "1a", 0.4956, 0.79, 0.7238], ["F", "1a", 0.6406, 0.8581, 0.1738], ["F", "1a", 0.6356, 0.0716, 0.4437], ["F", "1a", 0.8691, 0.5051, 0.6472], ["F", "1a", 0.8902, 0.267, 0.1975]], "relaxed_in": "r²SCAN+U (U = 1.4 eV on Ti)", "starting_structure": "a calculated one from the Alexandria database"}, "ground_state": {"method": "r²SCAN+U", "program": "our DFT code", "energy_above_hull_meV_per_atom": 38, "magnetic_order": "ferromagnetic", "kind_of_order_is_decided_in_this_method": false}, "notes_on_the_results": {"notes": ["The highest energy at which K 3p holds most of the states is −13.88 eV, and the next band begins 5.75 eV above that.", "The remaining notes are on the crystal's structure and ground state.", "The magnetic order is undecided, since the lowest states are too close to rank with confidence.", "The electrons with a U may settle in several states, and this is the lowest that a search found in this cell."]}, "run_times": {"this_property": ["Our DFT code, r²SCAN+U single point with density of states (19 atoms, 100 k-points, 630-point k-mesh for the density of states, spin-polarised): 5.6 min on 16 vCPUs (Intel Xeon)."]}}